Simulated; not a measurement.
{"step": "NHN* → NH* + N*", "face": "Ru(10-11)", "about": "Part of a network of reactions for the thermal atomic layer deposition of Ru on itself. The slab was cut from the crystal at rev-vdW-DF2's lattice (a = 2.711, c = 4.276 Å), and is 6.5 Å thick, with its lowest 50% of atoms held. In rev-vdW-DF2 its surface energy is 10% above that of the lowest face that was tried, (0001). In rev-vdW-DF2's tests of this slab with Cl, CO and an adatom, a finer k-mesh than the energies' moved an energy of adsorption by up to 0.02 eV (1.0%), a wider cell (where the site was the same) by 0.008 eV (0.4%), and more held layers by 0.09 eV (4.8%), where the percentages are of those energies' mean size.", "method": "Plane-wave PAW DFT in our DFT code. rev-vdW-DF2 made the structures and vibrations, from starts that learned potentials proposed, and r²SCAN+rVV10, optB88-vdW and RPBE are single points on those structures. optB88-vdW is close kin to rev-vdW-DF2, so their agreement shows little, and RPBE has no dispersion, so it binds large fragments too weakly. A star marks what is adsorbed. Each fragment is alone in its cell on a clean face, where a film that grows is crowded and rough. Energies are electronic, with no zero-point energy unless they say so. The slab is Ru56, with its lowest 28 atoms held, in a cell of 0.93 nm² by 22.5 Å, with a dipole correction. Its k-mesh is 2×2 shifted for structures and 3×3 for energies, which are extrapolated from a Gaussian smearing of 0.2 eV. Each energy had a search for lower electronic states. rev-vdW-DF2's also tested for a magnet, and the other methods have spin only where it found one. Wavenumbers are with the slab held still, so by the reduced mass the stretch of a bond to one of its atoms is too low, by up to about half where that atom is much the lighter. Reactants and products are each at their lowest found, and apart, from runs that aren't among those timed here. Atoms count as bonded within 1.22 times the sum of their covalent radii plus 0.1 Å, and hollows of different stacking aren't told apart.", "search": "The learned potential PET-MAD began 18 scans and 40 guesses with the bonds half made, and refined the lowest, which it also tried at 24 other places. Another learned potential climbed from 32 copies of the lowest tops. DFT tried 3 of the lowest paths, and a lower one may exist. Moves between sites and conformers are taken to be faster than the step. One calculator jumped between all these structures, which is the likely cause of any warning on its trajectory's energy.", "known_errors": ["Against 15 barriers of small molecules on Ru, Rh, Ir and NiAl, derived from measurements (three are those of functionals that match molecular beams, one of them RPBE), the mean absolute error was 0.41 eV (46% of the mean size) in rev-vdW-DF2, 0.50 (55%) in r²SCAN+rVV10, 0.35 (39%) in optB88-vdW and 0.16 (18%) in RPBE. On average rev-vdW-DF2 put the 7 from the gas 0.56 eV (77%) too low, the 5 splittings on the surface 0.29 eV (31%) too low and the 3 recombinations 0.28 eV (22%) too high. In rev-vdW-DF2, 29 differences between them of over 0.2 eV (0.87 on average) were 58% off, and 86% had the right sign. So rev-vdW-DF2 missed our pass mark (0.2 eV and 25%, with differences under 50% off and 85% right in sign). RPBE met it. Trends between faces are barely tested. No measured case had a halogen, a precursor or a large ligand, or was on Mo or a silicide.", "A random 162 steps were searched again on PET-MAD alone, about three times as hard and from another seed. In rev-vdW-DF2 its top was over 0.1 eV lower (about 14% of a typical barrier) in 24, and that much higher in 11. Only 10 of the lower ones were converged saddles that lead to the products, and those were at most 0.5 eV lower.", "As a test of the program alone, VASP made r²SCAN+rVV10 single points on the same structures for 1099 steps of smaller fragments without spin. Its barriers differed from our DFT code's by a mean 0.004 eV (0.6% of their mean size), and by at most 0.03."], "outcome": "The top is a saddle that was converged on DFT's forces, with a negative curvature along its mode. DFT relaxations from its two sides gave the structures before and after it. Those could stop at 0.05 eV/Å, so either may be a shelf and no true minimum.", "top_above_the_reactants_eV": {"rev-vdW-DF2": 0.5, "r²SCAN+rVV10": 0.53, "optB88-vdW": 0.47, "RPBE": 0.49, "range": "0.06 eV, 12% of their mean size (0.06 eV without RPBE)"}, "reaction_energy_eV": {"rev-vdW-DF2": -1.69, "r²SCAN+rVV10": -1.84, "optB88-vdW": -1.64, "RPBE": -1.59, "range": "0.25 eV, 15% of their mean size (0.20 eV without RPBE)", "signs": "agree"}, "rates": {"about": "By transition-state theory, at kT/h over the highest in free energy of the top and the two sides, with no tunnelling, diffusion or count of equivalent paths. Where two fragments meet, a constant is per site, and is to be multiplied by both coverages. The adsorbate's atoms vibrate harmonically on a rigid slab, with imaginary modes and those under 50 cm⁻¹ raised to that, which understates the entropy of what is loosely bound.", "°C": [200, 300, 400], "forward": {"rev-vdW-DF2_zero_point_change_to_the_top_eV": -0.07, "rev-vdW-DF2_prefactor_over_the_top_at_300_°C_per_s": "1.1e+13", "log10_rate_constant_per_s": {"rev-vdW-DF2": [8.4, 9.3, 9.9], "r²SCAN+rVV10": [8.0, 8.9, 9.6], "optB88-vdW": [8.7, 9.5, 10.1], "RPBE": [8.4, 9.3, 9.9], "range": [0.7, 0.6, 0.5], "range_without_RPBE": [0.7, 0.6, 0.5]}}, "backward": {"rev-vdW-DF2_zero_point_change_to_the_top_eV": -0.01, "rev-vdW-DF2_prefactor_over_the_top_at_300_°C_per_s": "5.9e+12", "log10_rate_constant_per_s": {"rev-vdW-DF2": [-10.4, -6.4, -3.5], "r²SCAN+rVV10": [-12.4, -8.0, -4.9], "optB88-vdW": [-9.7, -5.8, -3.0], "RPBE": [-9.4, -5.5, -2.8], "range": [3.0, 2.5, 2.1], "range_without_RPBE": [2.7, 2.2, 1.9]}}}, "in_rev-vdW-DF2": {"apart": {"NHN*": "N to 2 Ru (×2)", "NH*": "N to 4 Ru", "N*": "N to 4 Ru"}, "along_the_path": {"before": {"eV_against_the_top_on_the_structures_mesh": -0.52, "parting_N1–N2_Å": 1.39, "bonded": "N to 2 Ru (×2)"}, "top": {"eV_against_the_top_on_the_structures_mesh": 0.0, "parting_N1–N2_Å": 1.85, "bonded": "N to 2 Ru (×2)"}, "after": {"eV_against_the_top_on_the_structures_mesh": -1.75, "parting_N1–N2_Å": 4.06, "bonded": "N to 3 Ru (×2)"}}, "at_the_top": {"bonds_to_the_slab_Å": {"N1–Ru(s)": [1.9, 1.9], "N2–Ru(s)": [2.0, 2.0]}, "own_bonds_Å": {"N2–H3": 1.02}, "bader_charge_e": -1.07, "bader_charges_e": {"N1": -0.66, "N2": -0.82, "H3": 0.41}, "work_function_eV": {"clean": 5.2, "with_it": 4.98}, "d_band_centre_of_the_bonded_atoms_when_clean_eV": -1.38, "largest_move_of_a_slab_atom_Å": 0.12, "wavenumbers_cm-1": "572i 219 411 475 503 546 711 817 3400", "structure_Å": "N1 0.00 0.00 1.24; N2 1.85 0.00 1.20; H3 1.97 0.00 2.22; Ru(s) -0.50 1.43 0.09; Ru(s) -0.50 -1.43 0.09; Ru(s) 2.15 1.38 -0.22; Ru(s) 2.14 -1.38 -0.21"}}, "run_times": ["a search for a fragment's poses with the learned potential PET-MAD (59 atoms): 104 s on 16 vCPUs (AMD EPYC).", "a search for a step's saddles with the learned potential PET-MAD (59 atoms): 565 s on 16 vCPUs (AMD EPYC).", "rev-vdW-DF2 search for a saddle and its ends in our DFT code, with the learned potential PET-MAD choosing the steps (59 atoms): 1,025 s on 16 vCPUs (Intel Xeon).", "rev-vdW-DF2 relaxation of a slab in our DFT code (56 atoms): 27 s on 16 vCPUs (AMD EPYC).", "rev-vdW-DF2 single point on a slab in our DFT code, with a search for lower electronic states, 3 runs (56 to 59 atoms): 19 to 228 s each on 16 vCPUs (AMD EPYC).", "r²SCAN+rVV10 single point on a slab in our DFT code, with a search for lower electronic states, 2 runs (56 to 59 atoms): 103 to 134 s each on 16 vCPUs (AMD EPYC).", "optB88-vdW single point on a slab in our DFT code, with a search for lower electronic states, 2 runs (56 to 59 atoms): 45 to 46 s each on 16 vCPUs (AMD EPYC, Intel Xeon).", "RPBE single point on a slab in our DFT code, with a search for lower electronic states, 2 runs (56 to 59 atoms): 61 to 65 s each on 16 vCPUs (Intel Xeon).", "searches for saddles and their ends with a learned potential, and not DFT (59 atoms): 12 s on one shared H100.", "rev-vdW-DF2 force constants of an adsorbate by finite differences in our DFT code (59 atoms): 175 s on 16 vCPUs (AMD EPYC)."]}